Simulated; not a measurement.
{"formula": "Sb8Te9", "space_group": "R-3m", "property": "phonon-limited electrical resistivity", "method": {"name": "An attempt at harmonic phonons and their coupling to the electrons by linear response in r²SCAN, without spin–orbit coupling", "program": "dft", "known_error": "In our tests it gave 0.35 to 1.6 times the measured resistivities of 37 compounds, and typically 0.85 times."}, "notes": ["The run wasn't on the structure given, but on the one to which it relaxes again in r²SCAN without dispersion forces."], "caution": "The crystal's structure or ground state is in some doubt; see the notes after the results.", "structure": {"cell": {"a": 4.293, "c": 103.94}, "sites": [["Sb", "6c", 0, 0, 0.1179], ["Sb", "6c", 0, 0, 0.174], ["Sb", "6c", 0, 0, 0.3523], ["Sb", "6c", 0, 0, 0.4133], ["Te", "3a", 0, 0, 0], ["Te", "6c", 0, 0, 0.0637], ["Te", "6c", 0, 0, 0.2343], ["Te", "6c", 0, 0, 0.2981], ["Te", "6c", 0, 0, 0.4676]], "relaxed_in": "r²SCAN+rVV10", "starting_structure": "a measured one from the Crystallography Open Database"}, "values": {"resistivity_300K_microohm_cm": null}, "ground_state": {"method": "r²SCAN+rVV10", "program": "dft", "energy_above_hull_meV_per_atom": 0, "magnetic_order": "none"}, "notes_on_the_results": {"notes": ["No value is given. On its mesh of k-points, and without spin–orbit coupling, r²SCAN gives it a gap of about 0.2 eV, so the linear response wasn't started. The crystal may be a semiconductor, or a semimetal whose small pockets that mesh misses.", "The remaining notes are on the crystal's structure and ground state.", "The ground state's bands, in r²SCAN+rVV10, touch or overlap only slightly, and that functional can close a real gap.", "Spin–orbit coupling takes the ground state's density of states at the Fermi level from 0.01 to 0.03 per eV per atom."]}, "run_times": {"this_property": ["r²SCAN single point (17 atoms, 49 k-points): 10 s on 4 vCPUs (AMD EPYC 9R45).", "r²SCAN relaxation, 2 runs (17 atoms): 33 s (49 k-points, 7 steps) and 49 s (100 k-points, 4 steps) on 4 vCPUs (Intel Xeon Platinum 8488C).", "Together these used 6.1 vCPU-minutes."]}}